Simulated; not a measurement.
{"film": "amorphous In–Ga–Zn oxide (In:Ga:Zn = 1:3:6)", "defect": "an oxygen vacancy", "method": "Plane-wave PAW DFT in VASP 6.6.1, with the potentials In_d, Ga_d_GW, Zn, O and H, at 450 eV, in a periodic amorphous cell of about 72 metal atoms, made self-consistent at the one k-point (¼, ¼, ¼). Each run begins with a rough one in PBEsol, which in a charged cell gives a BRMIX warning, as it starts from neutral atoms. Every run is a single point at a structure that r²SCAN relaxed in our DFT code, in a cell that a learned potential had quenched. A defect's structure is a minimum from a search about one site. It needn't be the lowest there, nor its charge the stable one. The cell has one defect for about 100 O, and a uniform background cancels any charge. Its O are matched to the perfect film's by the least movement, which also names any vacant site, and a distance from the defect is from the nearest of that site and its H. The O K edge is the absorption of X-rays by one O's 1s electron, in the dipole approximation, as the mean of three polarisations. The cell is made self-consistent, without spin, with a whole 1s electron or half of one taken from that O and from the cell, in the meta-GGA r²SCAN or LAK. With that density held, the empty levels are found at four special k-points. A line's energy is its level, plus the cost in total energy of the whole hole in the same functional, plus one constant for each method, which puts crystalline ZnO's highest peak at 537.6 eV, the median of seven published spectra, which span 1.1 eV. Lines are Gaussians, 1 eV wide at half height, and there are no vibrations or excitations of a second electron. Everything is for 528 to 548 eV. The edge is where the cross-section first reaches 0.25 Mb, the mean energy is weighted by it, and a peak is a maximum that stands out by 3% of the highest. An initial-state shift is the depth of r²SCAN's 1s level with no hole, less the mean in the perfect cell. For that, the levels of the half of the atoms that lie furthest from the defect are aligned with the perfect cell's. The O is the hydroxyl's, or at a vacancy the one within 4 Å whose level the vacancy changes most, up or down. It's compared with the O at the same site of the perfect film. A film's spectrum would be the mean over all its O. In, Ga and Zn count as bonded to O within 2.65, 2.35 and 2.5 Å, and to H within 2.45, 2.2 and 2.25, and H to O within 1.3.", "film's_making": "The film is modelled by 8 cubic, periodic and stoichiometric cells of 154 atoms, with no surface and no hydrogen of their own. A learned potential cooled each from a melt, at 10 K/ps from 1,900 to 700 K, at no pressure. r²SCAN relaxed the cells to zero pressure, though a cube keeps a shear stress of about 1 GPa, and aged them: it put a vacancy (neutral, and +2) or a proton at each O, or a hydride beside each metal atom, relaxed, undid that and relaxed again, and kept any form that was over 0.04 eV lower with no O–O or metal–metal bond. A wider search can still find lower ones. A sputtered or ALD film isn't made so, and its structure may differ.", "known_errors": "At three sites in r²SCAN with a whole hole, a 3×3×3 mesh in place of the four k-points changed the cross-section by 1% on average, and moved the edge and peaks by at most 0.1 eV, though a faint peak can come or go. No larger cell was tried, and no second code has repeated a spectrum.", "lab_check": "Six measured peaks of crystalline β-Ga₂O₃, In₂O₃ and Mg(OH)₂ were compared with our nearest ones. On the scale that we had fixed beforehand, from the highest peaks of ZnO and MgO, r²SCAN's with a whole hole were 1.0 eV off on average, or 30% of the peaks' spacing, which misses our bar of 15%. That matched different peaks of MgO, so after seeing the spectra we set the scale here on ZnO alone. On it the miss is 0.5 eV (15%) with a whole hole in either functional, which is no fresh test. Half a hole does as well on the oxides, but gives no separate first peak in the hydroxide. The heights weren't checked, and we found no measured spectrum of a film like these or of a defect.", "series": "O K edges: oxygen vacancies in amorphous In–Ga–Zn oxide (In:Ga:Zn = 1:3:6)", "cell": {"name": "cell 7, site 151", "atoms_with_no_defect": "In7 Ga21 Zn42 O84", "side_Å": 12.59, "film's_density_g/cm³": 5.44}, "charge": "0", "metals_about_the_vacant_site_in_the_perfect_film": "InGaZn2", "atoms_within_4_Å_of_the_defect_or_described_below,_by_their_numbers_in_this_cell,_xyz_in_Å": "the vacant site: 0.00 0.00 0.00; O 129: -1.36 -0.64 -0.34; In 4: 0.68 -1.42 -0.37; Ga 12: 1.64 1.01 -0.14; Zn 37: -0.85 0.69 -1.77; Zn 32: -1.56 0.16 1.45; O 89: 0.87 1.94 -1.62; O 143: 1.26 2.05 1.34; O 75: 0.74 -2.66 1.28; O 84: -2.52 1.80 1.01; O 98: 0.51 -2.67 -2.06; O 151: -1.84 -1.57 2.43; O 131: -0.16 -0.01 -3.42; Zn 46: -2.82 -1.98 -0.24; O 96: 3.48 0.75 0.05; O 144: -2.52 1.55 -2.05; O 112: -1.38 1.09 3.21; Zn 55: 0.52 -2.14 3.15; In 6: 1.70 1.05 -3.45; Zn 58: 0.35 3.85 1.03", "O": "atom 129", "is": "the most changed O within 4 Å", "neighbours_(and_how_many_O_each_metal_has)": "Zn at 1.98 Å (4 O), Zn at 1.99 Å (4 O), Zn at 2.01 Å (4 O), In at 2.18 Å (3 O)", "from_the_defect_Å": 1.54, "in_the_perfect_film": "Zn at 1.92 Å (4 O), Zn at 1.99 Å (4 O), Zn at 2.07 Å (5 O), In at 2.14 Å (5 O)", "moved_from_there_Å": 1.29, "initial-state_shift_in_r²SCAN_eV": 0.3, "of_which_the_change_from_the_perfect_film_eV": 0.55, "absorption_in_the_perfect_film": {"cross-section_in_Mb_at_every_0.5_eV_from_528_eV": {"r²SCAN, whole hole": "0.00 0.00 0.00 0.00 0.00 0.01 0.04 0.13 0.28 0.45 0.63 0.86 0.97 0.86 0.76 0.76 0.82 0.90 0.85 0.82 0.81 0.71 0.61 0.56 0.53 0.52 0.54 0.54 0.54 0.47 0.39 0.37 0.38 0.36 0.35 0.34 0.33 0.34 0.36 0.36 0.36", "r²SCAN, half a hole": "0.00 0.00 0.00 0.00 0.01 0.04 0.10 0.20 0.32 0.42 0.61 0.82 0.87 0.82 0.78 0.82 0.95 0.99 0.98 1.02 1.03 0.92 0.77 0.69 0.65 0.66 0.66 0.71 0.71 0.60 0.52 0.48 0.45 0.43 0.41 0.38 0.38 0.40 0.40 0.40 0.42", "LAK, whole hole": "0.00 0.00 0.00 0.00 0.00 0.01 0.05 0.15 0.29 0.46 0.65 0.87 0.91 0.78 0.73 0.77 0.84 0.87 0.83 0.80 0.75 0.65 0.56 0.52 0.50 0.50 0.53 0.53 0.52 0.45 0.37 0.36 0.37 0.35 0.34 0.34 0.32 0.34 0.36 0.36 0.36"}, "peaks_in_eV_(and_Mb)": {"r²SCAN, whole hole": "533.9 (0.97), 536.5 (0.90), 541.8 (0.54)", "r²SCAN, half a hole": "533.9 (0.87), 537.8 (1.04), 541.7 (0.73)", "LAK, whole hole": "533.8 (0.93), 536.4 (0.87), 541.2 (0.53)"}, "edge_eV": {"r²SCAN, whole hole": 531.92, "r²SCAN, half a hole": 531.71, "LAK, whole hole": 531.86}, "mean_energy_eV": {"r²SCAN, whole hole": 538.63, "r²SCAN, half a hole": 538.87, "LAK, whole hole": 538.61}}, "absorption_with_the_defect": {"cross-section_in_Mb_at_every_0.5_eV_from_528_eV": {"r²SCAN, whole hole": "0.00 0.00 0.00 0.00 0.00 0.00 0.02 0.11 0.33 0.57 0.64 0.78 0.95 1.12 1.22 1.13 1.02 0.91 0.71 0.51 0.42 0.44 0.43 0.39 0.39 0.44 0.49 0.52 0.52 0.50 0.45 0.39 0.38 0.43 0.43 0.39 0.36 0.37 0.38 0.38 0.36", "r²SCAN, half a hole": "0.00 0.00 0.00 0.00 0.00 0.03 0.08 0.22 0.42 0.52 0.60 0.71 0.83 1.09 1.33 1.34 1.34 1.26 0.92 0.64 0.59 0.59 0.51 0.46 0.49 0.56 0.61 0.63 0.64 0.59 0.50 0.46 0.51 0.53 0.48 0.44 0.43 0.45 0.44 0.42 0.41", "LAK, whole hole": "0.00 0.00 0.00 0.00 0.00 0.01 0.03 0.15 0.39 0.56 0.62 0.79 0.97 1.12 1.17 1.06 0.97 0.84 0.64 0.47 0.41 0.44 0.43 0.38 0.38 0.42 0.47 0.49 0.49 0.48 0.43 0.38 0.38 0.42 0.42 0.38 0.36 0.36 0.38 0.38 0.36"}, "peaks_in_eV_(and_Mb)": {"r²SCAN, whole hole": "535.0 (1.22), 541.9 (0.52), 544.7 (0.44)", "r²SCAN, half a hole": "535.2 (1.36), 541.7 (0.64), 544.3 (0.53)", "LAK, whole hole": "534.8 (1.17), 542.0 (0.49), 544.7 (0.43)"}, "edge_eV": {"r²SCAN, whole hole": 531.85, "r²SCAN, half a hole": 531.58, "LAK, whole hole": 531.73}, "mean_energy_eV": {"r²SCAN, whole hole": 538.53, "r²SCAN, half a hole": 538.67, "LAK, whole hole": 538.48}}, "change_from_the_perfect_film_eV": {"edge": {"r²SCAN, whole hole": -0.07, "r²SCAN, half a hole": -0.13, "LAK, whole hole": -0.13}, "mean energy": {"r²SCAN, whole hole": -0.1, "r²SCAN, half a hole": -0.2, "LAK, whole hole": -0.13}}, "run_times": ["r²SCAN ground state, with core levels and field gradients, in VASP, 2 runs (153 to 154 atoms): 479 to 504 s each on 16 vCPUs (AMD EPYC, Intel Xeon).", "r²SCAN single point with a core hole, and its absorption at that density, in VASP, 2 runs (153 to 154 atoms): 1,228 to 1,705 s each on 16 vCPUs (AMD EPYC, Intel Xeon).", "r²SCAN single point with half a core hole, and its absorption at that density, in VASP, 2 runs (153 to 154 atoms): 1,610 to 2,500 s each on 16 vCPUs (AMD EPYC, Intel Xeon).", "LAK single point with a core hole, and its absorption at that density, in VASP, 2 runs (153 to 154 atoms): 1,345 to 1,939 s each on 16 vCPUs (AMD EPYC).", "LAK ground state, with core levels and field gradients, in VASP, 2 runs (153 to 154 atoms): 583 to 756 s each on 16 vCPUs (AMD EPYC, Intel Xeon)."]}